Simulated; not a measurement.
{"formula": "LaRhPdGa2", "space_group": "P4/nmm", "property": "relaxed structure and formation energy", "method": {"name": "r²SCAN", "program": "dft", "known_error": "On alloys and other crystals with few anions or none in our tests, it missed measured formation enthalpies by 0.05 eV per atom and volumes by 1.5% on average. Its competing phases and elements may have used any of our builds. Put on one zero, their energies agreed within 0.13 meV per atom in nine of ten, but about one magnetic run in fifty ended in another state."}, "notes": ["A learned potential took the relaxation's first steps, and DFT finished it. No distortion of lower symmetry was looked for, except any that an order of spins or orbitals brings, so the crystal may be unstable against one.", "The hull is built from a list of measured and predicted phases of these elements, in the same method. Most of those were relaxed by a learned potential and then loosely by DFT, which in a few left the potential's cell as it was.", "In our tests the cohesive energies of 22 transition metals missed by 0.4 eV per atom on average, and a compound carries its elements' errors in proportion.", "The states at the Fermi level are averaged over about 0.1 eV.", "A label such as Ga1 counts that element's sites, in the structure's order.", "Our list of phases has no other structure of this formula, so none was compared."], "structure": {"origin_choice": 2, "cell": {"a": 4.362, "c": 10.067}, "sites": [["La", "2c", 0.25, 0.25, 0.2399], ["Rh", "2a", 0.75, 0.25, 0], ["Pd", "2c", 0.25, 0.25, 0.6302], ["Ga", "2b", 0.75, 0.25, 0.5], ["Ga", "2c", 0.25, 0.25, 0.8812]], "relaxed_in": "r²SCAN", "before_relaxation": {"source": "a calculated one from the Open Quantum Materials Database", "space_group": "P4/nmm", "origin_choice": 2, "cell": {"a": 4.389, "c": 10.13}, "sites": [["La", "2c", 0.25, 0.25, 0.2404], ["Rh", "2a", 0.75, 0.25, 0], ["Pd", "2c", 0.25, 0.25, 0.6305], ["Ga", "2b", 0.75, 0.25, 0.5], ["Ga", "2c", 0.25, 0.25, 0.8801]]}}, "values": {"formation_energy_eV_per_atom": -0.897, "energy_above_hull_meV_per_atom": 0, "cohesive_energy_eV_per_atom": 4.73, "band_gap_eV": 0.0, "states_at_fermi_level_per_eV_per_atom": 0.44, "unenhanced_sommerfeld_coefficient_mJ_per_K2_per_mol_of_atoms": 1.03, "density_g_per_cm3": 8.45, "volume_Å3_per_atom": 19.16, "magnetic_order": "none", "dimensions_of_bonding": 3, "is_polar": false, "nearest_neighbours_Å": {"Rh–Ga": 2.49, "Pd–Ga": 2.53, "La–Rh": 3.25}, "neighbours": {"La": "4 Rh at 3.25 Å, 8 Ga (4 at 3.32 and 4 at 3.41 Å) and 4 Pd at 3.35 Å", "Rh": "4 Ga at 2.49 Å, 4 Rh at 3.08 Å and 4 La at 3.25 Å", "Pd": "5 Ga (1 at 2.53 and 4 at 2.54 Å) and 4 La at 3.35 Å", "Ga1": "4 Pd at 2.54 Å, 4 Ga at 3.08 Å and 4 La at 3.41 Å", "Ga2": "4 Rh at 2.49 Å, 1 Pd at 2.53 Å and 4 La at 3.32 Å"}, "lowest_mixture_of_other_formulas": [{"formula": "LaPd2Ga2", "space_group": "P4/nmm", "share_of_atoms": 0.5, "formation_energy_eV_per_atom": -0.87, "structure_is_from": "the Materials Project"}, {"formula": "LaRh2Ga2", "space_group": "I4/mmm", "share_of_atoms": 0.5, "formation_energy_eV_per_atom": -0.9, "structure_is_from": "OQMD"}], "energy_above_that_mixture_meV_per_atom": -12}, "notes_on_the_results": {"notes": ["The formation energy is relative to double hcp La, fcc Rh, fcc Pd (ferromagnetic in r²SCAN, unlike the real metal; the moments lower that metal by about 10 meV per Pd atom) and α-Ga.", "The relaxed crystal is itself among the listed phases, one from OQMD.", "No lower state came from starting with parallel or opposed spins."]}, "run_times": {"relaxation_and_ground_state": ["The learned potential PET-MAD, first guess at the structure, which DFT may not use (10 atoms): 12 s on 4 vCPUs (AMD EPYC).", "r²SCAN single point, 8 runs (10 atoms): from 9 s (196 k-points, light settings) to 24 s (192 k-points, spin-polarised, light settings) on 4 vCPUs (AMD EPYC), summing to 2.3 min.", "r²SCAN single point, 4 runs (20 atoms, spin-polarised, light settings): from 13 s (98 k-points) to 21 s (96 k-points) on 16 vCPUs (AMD EPYC), summing to 68 s.", "r²SCAN relaxation (10 atoms, 196 k-points, 4 steps): 19 s on 4 vCPUs (AMD EPYC).", "r²SCAN single point with band energies (10 atoms, 256 k-points, bands at 126 k-points): 14 s on 16 vCPUs (AMD EPYC).", "Together these used 33 vCPU-minutes."]}}